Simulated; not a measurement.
{"formula": "C28H20Cl6N4", "space_group": "P-1", "property": "Bader charges", "method": {"name": "r²SCAN+rVV10, with Bader's analysis of the density", "program": "our DFT code", "known_error": "In our tests on over 100 crystals, our DFT code's and VASP's mean charges of an element differed by 0.01 e in the median, and by about 0.3 e at most, in perchlorates, where our DFT code's match a calculation with all the electrons."}, "notes": ["Sites are numbered by element in the order of the structure's list, and are given only where an element's atoms differ by 0.05 e or more.", "A Bader charge is not an oxidation state: in a salt it's usually smaller, and in an alloy it also counts how the atoms share the space.", "Our own script averages the atoms' charges, and gives any maximum of the density on a bond between two like atoms of a non-metal or metalloid to those atoms."], "caution": "The crystal's structure or ground state is in some doubt; see the notes after the results.", "structure": {"cell": {"a": 6.194, "b": 9.233, "c": 12.328, "alpha": 70.67, "beta": 76.96, "gamma": 83.83}, "sites": [["C", "2i", 0.0129, 0.4136, 0.1649], ["C", "2i", 0.061, 0.8997, 0.7212], ["C", "2i", 0.0635, 0.6458, 0.4299], ["C", "2i", 0.0947, 0.4231, 0.5974], ["C", "2i", 0.1002, 0.1698, 0.3078], ["C", "2i", 0.1445, 0.6574, 0.8603], ["C", "2i", 0.1399, 0.3292, 0.2488], ["C", "2i", 0.1623, 0.571, 0.5267], ["C", "2i", 0.1805, 0.8151, 0.8039], ["C", "2i", 0.2222, 0.0905, 0.3955], ["C", "2i", 0.3679, 0.1688, 0.4214], ["C", "2i", 0.3896, 0.7561, 0.1317], ["C", "2i", 0.4006, 0.3258, 0.3565], ["C", "2i", 0.4397, 0.5885, 0.6209], ["H", "2i", 0.0403, 0.5354, 0.1228], ["H", "2i", 0.0911, 0.0207, 0.6761], ["H", "2i", 0.1189, 0.7592, 0.3754], ["H", "2i", 0.1626, 0.3624, 0.6746], ["H", "2i", 0.197, 0.9691, 0.4421], ["H", "2i", 0.2447, 0.5916, 0.9229], ["H", "2i", 0.3054, 0.8683, 0.8256], ["H", "2i", 0.3472, 0.6413, 0.1923], ["H", "2i", 0.4336, 0.4665, 0.6724], ["H", "2i", 0.461, 0.1164, 0.4898], ["N", "2i", 0.2921, 0.4033, 0.2727], ["N", "2i", 0.3188, 0.6536, 0.5451], ["Cl", "2i", 0.1421, 0.8526, 0.0921], ["Cl", "2i", 0.4175, 0.2679, 0.9916], ["Cl", "2i", 0.4895, 0.1443, 0.7967]], "relaxed_in": "r²SCAN+rVV10", "starting_structure": "a measured one from the Crystallography Open Database"}, "values": {"mean_charges_e": {"C": 0.17, "H": 0.08, "N": -1.29, "Cl": -0.2}, "charges_of_unlike_sites_e": {"C1": -0.04, "C2": -0.03, "C3": -0.03, "C4": -0.03, "C5": -0.01, "C6": -0.03, "C7": 0.52, "C8": 0.43, "C9": -0.02, "C10": -0.04, "C11": -0.03, "C12": 0.33, "C13": 0.61, "C14": 0.72, "H1": 0.07, "H2": 0.05, "H3": 0.06, "H4": 0.06, "H5": 0.08, "H6": 0.07, "H7": 0.07, "H8": 0.23, "H9": 0.06, "H10": 0.08}, "mean_basin_volumes_Å3": {"C": 9.9, "H": 6.2, "N": 15.4, "Cl": 30.7}}, "ground_state": {"method": "r²SCAN+rVV10", "program": "our DFT code", "energy_above_hull_meV_per_atom": 323, "magnetic_order": "none"}, "notes_on_the_results": {"notes": ["The remaining notes are on the crystal's structure and ground state.", "In our tests on crystals of molecules, so narrow a gap in r²SCAN+rVV10 was typically 25 to 40% narrower than HSE06's, which may itself be too narrow."]}, "run_times": {"this_property": ["Our DFT code, r²SCAN+rVV10 single point with Bader charges (58 atoms, 72 k-points): 37 s on 16 vCPUs (AMD EPYC)."]}}